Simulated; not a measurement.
{"formula": "Zr4Sn2CN", "space_group": "P-3m1", "property": "relaxed structure and formation energy", "method": {"name": "r²SCAN", "program": "dft", "known_error": "On alloys and other crystals with few anions or none in our tests, it missed measured formation enthalpies by 0.05 eV per atom and volumes by 1.5% on average. Its competing phases and elements may have used any of our builds. Put on one zero, their energies agreed within 0.13 meV per atom in nine of ten, but about one magnetic run in fifty ended in another state."}, "notes": ["A learned potential took the relaxation's first steps, and DFT finished it. No distortion of lower symmetry was looked for, except any that an order of spins or orbitals brings, so the crystal may be unstable against one.", "The values with spin–orbit coupling rest on a further run, with no atom moved. All the others leave it out.", "The hull is built from a list of measured and predicted phases of these elements, in the same method. Most of those were relaxed by a learned potential and then loosely by DFT, which in a few left the potential's cell as it was.", "In our tests the cohesive energies of 22 transition metals missed by 0.4 eV per atom on average, and a compound carries its elements' errors in proportion.", "The states at the Fermi level are averaged over about 0.1 eV.", "A label such as Zr1 counts that element's sites, in the structure's order.", "Our list of phases has no other structure of this formula, so none was compared."], "values": {"formation_energy_eV_per_atom": -1.049, "energy_above_hull_meV_per_atom": 28, "cohesive_energy_eV_per_atom": 6.26, "band_gap_eV": 0.0, "states_at_fermi_level_per_eV_per_atom": 0.35, "unenhanced_sommerfeld_coefficient_mJ_per_K2_per_mol_of_atoms": 0.82, "density_g_per_cm3": 7.38, "volume_Å3_per_atom": 17.68, "magnetic_order": "none", "formation_energy_with_spin_orbit_eV_per_atom": -1.049, "band_gap_with_spin_orbit_eV": 0.0, "states_at_fermi_level_with_spin_orbit_per_eV_per_atom": 0.35, "dimensions_of_bonding": 3, "is_polar": false, "nearest_neighbours_Å": {"Zr–N": 2.29, "Zr–C": 2.3, "Zr–Sn": 3.08}, "neighbours": {"Zr1": "3 C at 2.30 Å, 3 Sn at 3.09 Å and 9 Zr (3 at 3.17 and 6 at 3.34 Å)", "Zr2": "3 N at 2.29 Å, 3 Sn at 3.08 Å and 9 Zr (3 at 3.14 and 6 at 3.34 Å)", "Sn": "6 Zr (3 at 3.08 and 3 at 3.09 Å) and 6 Sn at 3.34 Å [anticuboctahedron]", "C": "6 Zr at 2.30 Å [CZr₆ octahedron]", "N": "6 Zr at 2.29 Å [NZr₆ octahedron, angles 87 to 93°]"}, "lowest_mixture_of_other_formulas": [{"formula": "Zr2SnC", "space_group": "P6_3/mmc", "share_of_atoms": 0.5, "formation_energy_eV_per_atom": -0.879, "structure_is_from": "the Materials Project"}, {"formula": "ZrN", "space_group": "P6_3/mmc", "share_of_atoms": 0.25, "formation_energy_eV_per_atom": -1.953, "structure_is_from": "our own calculations"}, {"formula": "Zr5Sn4", "space_group": "P6_3/mcm", "share_of_atoms": 0.188, "formation_energy_eV_per_atom": -0.65, "structure_is_from": "the Materials Project"}, {"formula": "ZrSn2", "space_group": "Fddd", "share_of_atoms": 0.062, "formation_energy_eV_per_atom": -0.434, "structure_is_from": "the Materials Project"}], "energy_above_that_mixture_meV_per_atom": 28}, "structure": {"cell": {"a": 3.341, "c": 14.631}, "sites": [["Zr", "2d", "1/3", "2/3", 0.086], ["Zr", "2d", "1/3", "2/3", 0.4151], ["Sn", "2d", "1/3", "2/3", 0.7487], ["C", "1a", 0, 0, 0], ["N", "1b", 0, 0, 0.5]], "relaxed_in": "r²SCAN", "before_relaxation": {"source": "a calculated one from the Open Quantum Materials Database", "space_group": "P-3m1", "cell": {"a": 3.346, "c": 14.705}, "sites": [["Zr", "2d", "1/3", "2/3", 0.0862], ["Zr", "2d", "1/3", "2/3", 0.4148], ["Sn", "2d", "1/3", "2/3", 0.7488], ["C", "1a", 0, 0, 0], ["N", "1b", 0, 0, 0.5]]}}, "notes_on_the_results": {"notes": ["Through its 3 C, Zr1 shares edges with 3 Zr, and corners with 9 Zr (Zr–C–Zr 93 to 180°). Through its 3 N, Zr2 shares edges with 3 Zr, and corners with 9 Zr (Zr–N–Zr 93 to 180°). That count leaves out Sn.", "The formation energy is relative to ω-Zr (lower in r²SCAN than its usual form), grey Sn, graphite and N₂ molecules.", "The ZrN in the mixture lies 16 meV per atom below a measured form, which is in space group Fm-3m (COD 1538058).", "No lower state came from starting with parallel or opposed spins."]}, "run_times": {"relaxation_and_ground_state": ["The learned potential PET-MAD, first guess at the structure, which DFT may not use (8 atoms): 18 s on 4 vCPUs (AMD EPYC).", "r²SCAN single point, 8 runs (8 atoms): from 8 s (324 k-points, light settings) to 24 s (324 k-points, spin-polarised, light settings) on 4 vCPUs (AMD EPYC), summing to 1.9 min.", "r²SCAN single point, 3 runs (16 atoms, spin-polarised, light settings): from 12 s (144 k-points) to 18 s (162 k-points) on 16 vCPUs (AMD EPYC), summing to 45 s.", "r²SCAN relaxation (8 atoms, 288 k-points, 5 steps): 17 s on 4 vCPUs (AMD EPYC).", "r²SCAN single point with band energies (8 atoms, 432 k-points, bands at 182 k-points): 7 s on 16 vCPUs (AMD EPYC).", "r²SCAN single point with density of states (8 atoms, 162 k-points, 1,296-point k-mesh for the density of states): 15 s on 4 vCPUs (AMD EPYC).", "r²SCAN+SOC single point with density of states (8 atoms, 162 k-points, 1,296-point k-mesh for the density of states): 19 s on 16 vCPUs (AMD EPYC).", "Together these used 30 vCPU-minutes."]}}